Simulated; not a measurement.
{"formula": "KCaP3O9", "space_group": "Pnma", "property": "Bader charges", "method": {"name": "r²SCAN, with Bader's analysis of the density", "program": "our DFT code", "known_error": "In our tests on over 100 crystals, our DFT code's and VASP's mean charges of an element differed by 0.01 e in the median, and by about 0.3 e at most, in perchlorates, where our DFT code's match a calculation with all the electrons."}, "notes": ["Sites are numbered by element in the order of the structure's list, and are given only where an element's atoms differ by 0.05 e or more.", "A Bader charge is not an oxidation state: in a salt it's usually smaller, and in an alloy it also counts how the atoms share the space.", "Our own script averages the atoms' charges, and gives any maximum of the density on a bond between two like atoms of a non-metal or metalloid to those atoms.", "The remaining notes are on the crystal's structure and ground state.", "The gap in r²SCAN is typically 20 to 30% too narrow, by our tests."], "values": {"mean_charges_e": {"K": 0.92, "Ca": 1.69, "P": 3.86, "O": -1.58}, "charges_of_unlike_sites_e": {"O1": -1.55, "O2": -1.62, "O3": -1.57, "O4": -1.56, "O5": -1.56, "O6": -1.6}, "mean_basin_volumes_Å3": {"K": 21.7, "Ca": 11.9, "P": 3.0, "O": 18.0}}, "structure": {"cell": {"a": 9.668, "b": 7.599, "c": 12.377}, "sites": [["K", "4c", 0.0805, 0.25, 0.0812], ["Ca", "4c", 0.4791, 0.25, 0.7168], ["P", "4c", 0.1979, 0.25, 0.5364], ["P", "8d", 0.2476, 0.5543, 0.8473], ["O", "4c", 0.0942, 0.25, 0.6235], ["O", "4c", 0.3054, 0.25, 0.3164], ["O", "4c", 0.3493, 0.25, 0.5597], ["O", "8d", 0.121, 0.049, 0.8738], ["O", "8d", 0.1564, 0.5077, 0.2618], ["O", "8d", 0.1652, 0.0874, 0.456]], "relaxed_in": "r²SCAN", "starting_structure": "a calculated one from the Materials Cloud three-dimensional crystals database, as copied in the data set Massive Atomic Diversity"}, "ground_state": {"method": "r²SCAN", "program": "our DFT code", "energy_above_hull_meV_per_atom": 6, "magnetic_order": "none"}, "notes_on_the_results": {"notes": ["The basins leave out 10% of the cell, where the density is under 0.001 electrons per bohr³.", "The remaining notes are on the crystal's structure and ground state.", "Another structure of this formula, a measured one (COD 2203237) in space group P-6c2, lies 5 meV per atom below the crystal."]}, "run_times": {"this_property": ["Our DFT code, r²SCAN single point with Bader charges (56 atoms, 54 k-points): 25 s on 16 vCPUs (AMD EPYC)."]}}